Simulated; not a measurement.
{"reaction": "[In(H₂O)₆]³⁺ + CH₄N₂O ⇌ [In(CH₄N₂O)(H₂O)₅]³⁺ + H₂O", "what": "Binding of CH₄N₂O, to give In(III) with 1 × urea, at a net charge of +3", "ligand": {"name": "urea", "as_a_neutral_molecule": "CH₄N₂O", "SMILES_without_its_movable_protons,_and_with_its_donors_numbered": "[NH2:2]C([NH2:3])=[O:1]"}, "about": "An equilibrium in water at 25 °C and infinite dilution, of the sort that decides what wet etches, cleans and polishes dissolve and keep in solution. A complex here has one central atom, and is given in its lowest form found, with whatever number of bound waters that has. Ions and ligands are crossed to fill series, so many of these species would really precipitate, polymerise or react further, or form too slowly to be seen, and none of that is considered.", "series": ["Binding of CH₄N₂O, to give M(III) with 1 × urea, at a net charge of +3", "Binding of L, with a charge of 0, to give In(III) with 1 × L, at a net charge of +3", "Binding of CH₄N₂O, to give In(III) with n × urea, at a net charge of +3"], "method": {"solvent": "There are two models of the water, both inside a continuum. The fuller one gives each solute 12 explicit outer waters, beyond any that are bound to its centre. The other has no outer waters. The continuum has no hydrogen bonds, and hydrates small or highly charged ions too weakly, so without outer waters a reaction that neutralises charge is often too favourable by many powers of ten.", "structures": "The learned potential OrbMol-v2, with a cheap continuum and corrections from DFT, searched the number of bound waters, the donors, the protons' places, the shape and the conformation. The lowest forms were then relaxed in B3LYP-D4 by PySCF, in C-PCM water with SMD's radii, with def2-SVP on H to F, def2-TZVP on heavier atoms (less the main groups' f functions), and diffuse functions on N, chalcogens and halogens. They were ranked by their free energy in ωB97M-V, the main method, less 8 kJ/mol for each bound water, which is our estimate of its gain from outer waters. The lowest was given outer waters, as were any close second and any likely form with one or two more bound waters, which may last only among outer ones. The lowest of those was then taken, by that method and the potential's vibrations, or by DFT's own where those were in doubt. It's used in every method. The model with no outer waters uses the form from which that cluster was begun, which needn't be its own lowest. Except under its clusters, a species is described below as it is with no outer waters.", "outer_waters": "The learned potential searched about 250 arrangements of the outer waters on that form, and B3LYP-D4 relaxed the whole of the likeliest cluster in which the solute keeps its protons and ligands. Its vibrations are from one-sided differences of DFT's forces, less the potential's estimate of their anharmonic error. A solute X has the chemical potential of X(H₂O)₁₂, less that of (H₂O)₁₂ at a twelfth of the liquid's concentration. One minimum so stands for the liquid's many arrangements. Bound waters may come off as it relaxes, which leaves more than 12 outer ones, and those further ones are subtracted at water's own chemical potential. The solute's conformation isn't searched again among the waters, so it may keep an inner hydrogen bond that they would really open. A free ligand, or an ion with only water's ligands, usually has the mean of two or three independent searches. Any CCSD(T) value with outer waters is ωB97M-V's, plus what CCSD(T) changes in the reaction without them, in which each proton is for this counted as H₃O⁺ less H₂O. There is none if a species has another form among the waters.", "free_energies": "All methods share the terms for nuclear motion: a rigid rotor with B3LYP-D4's unscaled harmonic vibrations, from differences of its forces, with Grimme's free-rotor entropy for modes under about 100 cm⁻¹. Small imaginary wavenumbers, which waters' nearly free turns often give, count as real. The terms include the spin's multiplicity and the symmetry number, which for a complex and its clusters is that of its donors on the nearest ideal polyhedron, halved if it's chiral and its ligand isn't. A linear complex has the whole molecule's, if that is larger. Other forms, conformers and orbital degeneracy aren't counted. Solutes are at 1 mol/L, and water is the pure liquid.", "energies": "Final energies are single points by PySCF, in the def2-TZVPD basis with density fitting, in SMD's continuum of water at 25 °C, with SMD18's radii for Br and I and at least 2 Å for each metal. Elements past Kr have def2's scalar-relativistic core potentials, and there is no other relativity, no spin–orbit coupling and no counterpoise correction. The second continuum is C-PCM, with 1.2 times the van der Waals radii (1.32 Å for H, and at least 2.4 Å for metals) and no surface tensions. The values in a vacuum are on the same structures. There most ions with two or more negative charges don't bind their last electrons, which only the basis holds in. CCSD(T) is a composite estimate of its basis limit in a vacuum, with ωB97M-V's solvation energy added: Hartree–Fock in quadruple zeta, MP2's correlation extrapolated from triple and quadruple zeta (both by PySCF), and Psi4's DLPNO-CCSD(T) less its local MP2 in triple zeta, with its normal cut-offs, but for a tight one on pairs and looser ones on triples. The bases are jun-cc-pV(n+d)Z for H, B to F and Al to Cl, cc-pwCVnZ for the d block, and aug-cc-pwCVnZ less its highest diffuse shell for the heavier p block, with core potentials from Cu on. The d block's outer cores and the heavier p block's d shells are correlated, and other cores are frozen. On 14 small reactions of ours, the local approximation was 0.014 eV (0.6% of their mean size) from canonical CCSD(T) on average, and at most 0.04 eV (3%), and bound every complex a little too weakly.", "water": "With outer waters, a water molecule's chemical potential is the step from (H₂O)₁₂ to (H₂O)₁₃, by the means of about 16 searches of each. Without them, it's that of one molecule in the continuum, at 55.34 mol/L.", "properties": "Charges, spins and Wiberg's bond orders are of ωB97M-V's orbitals in SMD, in intrinsic atomic orbitals that are built on the free atoms' Hartree–Fock orbitals. The frontier levels are that calculation's too, where the lowest empty one is often a diffuse state, and the dipole is about the centre of mass.", "tests": "Of 464 species that were searched again with twice the starts, 13 came out over 14 kJ/mol lower with outer waters, which is 2.5 powers of ten in a constant, and 13 as much higher. The largest fall was 25 kJ/mol. Of 925 searches of outer waters on ions that had several, 1 ended over 25 kJ/mol above their middle one, or the lower of two. Such a stray is left out, but wouldn't be noticed in a complex with a ligand, which nearly always has only one. In 189 reactions with no outer waters, ωB97M-V/def2-QZVPPD was 2.9 kJ/mol from the main method on average (4.2% of their free energies' mean size). In 189 reactions with no outer waters, ωB97M-V by Psi4 was 0.9 kJ/mol from the main method on average (1.3% of their free energies' mean size).", "runs": "The runs below include those on rival forms, whose warnings needn't apply to the forms that are used."}, "results": [{"model": "with 12 outer waters", "equation": "[In(H₂O)₆]³⁺ + CH₄N₂O ⇌ [In(CH₄N₂O)(H₂O)₅]³⁺ + H₂O", "known_error": "Against 553 binding constants that were measured, or follow from measured constants, ωB97M-V's values with 12 outer waters were 2.5 powers of ten off on average (50% of their mean size), with a mean error of +1.8. The other methods' average misses were: PBE0-D3(BJ) 3.3, r²SCAN-D4 2.9, CCSD(T) 2.5 (on 131). Between like-charged cases that differ only in the ion or the ligand, the 2741 changes were off by 67% of their measured mean size, and 92% of the 1754 of a power of ten or more had the right sign. Within one oxidation state, the 2708 changes were off by 67% of their measured mean size, and 92% of the 1736 of a power of ten or more had the right sign. The check of ωB97M-V, whose marks were 2 powers of ten, 50% and 85%, was missed. For the 270 with a ligand that we class, like this one, as binding by one donor, the mean error was +0.3, with a standard deviation of 1.9. For the 17 with this ion, the mean error was +0.4, with a standard deviation of 2.4. Too few have this case's charges or this ligand to give an error for those.", "scatter": "Independent searches of one solute's outer waters scatter by about 6 kJ/mol, which here is a standard deviation of about 1.4 in the value.", "log₁₀ K of binding": {"ωB97M-V": 0.5, "PBE0-D3(BJ)": 0.8, "r²SCAN-D4": 0.3, "CCSD(T)": 0.6}, "agreement": "The 4 methods agree in sign, and span 0.5. They share the structures and the model of the water, whose errors aren't in that spread."}, {"model": "with no outer waters", "equation": "[In(H₂O)₆]³⁺ + CH₄N₂O ⇌ [In(CH₄N₂O)(H₂O)₅]³⁺ + H₂O", "known_error": "Against 553 binding constants that were measured, or follow from measured constants, ωB97M-V's values with no outer waters were 9.3 powers of ten off on average (185% of their mean size), with a mean error of +9.3. The other methods' average misses were: PBE0-D3(BJ) 10.0, r²SCAN-D4 10.1, LC-ωPBE-D3(BJ) 10.4, CCSD(T) 9.1 (on 188). Between like-charged cases that differ only in the ion or the ligand, the 2741 changes were off by 121% of their measured mean size, and 93% of the 1754 of a power of ten or more had the right sign. Within one oxidation state, the 2708 changes were off by 120% of their measured mean size, and 93% of the 1736 of a power of ten or more had the right sign. The check of ωB97M-V, whose marks were 2 powers of ten, 50% and 85%, was missed. For the 270 with a ligand that we class, like this one, as binding by one donor, the mean error was +6.9, with a standard deviation of 5.1. For the 17 with this ion, the mean error was +11.2, with a standard deviation of 5.1. Too few have this case's charges or this ligand to give an error for those.", "log₁₀ K of binding": {"ωB97M-V": 2.1, "PBE0-D3(BJ)": 2.2, "r²SCAN-D4": 2.0, "LC-ωPBE-D3(BJ)": 2.2, "CCSD(T)": 2.2}, "agreement": "The 5 methods agree in sign, and span 0.2, or 10% of ωB97M-V's value. They share the structures and the model of the water, whose errors aren't in that spread.", "in_another_continuum": {"ωB97M-V in C-PCM": 4.6}}], "free_energy's_parts_kJ_per_mol": {"ωB97M-V energy in a vacuum": -205.1, "ωB97M-V SMD solvation": 173.0, "B3LYP-D4 nuclear motion, with spin and symmetry": 20.1, "total with no outer waters": -12.0, "ωB97M-V change to the model with outer waters": 9.1, "total with 12 outer waters": -2.9}, "species": [{"species": "[In(H₂O)₆]³⁺", "spin": "singlet", "coordination_number": 6, "shape": "octahedral", "bonds_to_the_centre": [{"donor": "H₂O", "B3LYP-D4_lengths_Å": [2.191, 2.192, 2.193, 2.193, 2.197, 2.199], "ωB97M-V_bond_orders": [0.33, 0.33, 0.33, 0.33, 0.33, 0.33]}], "ωB97M-V_charges_e": {"In": 1.79, "H₂O, on average": 0.2}, "most_positive_proton": {"on": "O", "ωB97M-V_charge_e": 0.451, "B3LYP-D4_bond_length_Å": 0.974}, "ωB97M-V_levels_eV": {"highest filled": -13.05, "lowest empty": -0.287}, "ωB97M-V_dipole_D": 6.04, "ωB97M-V_SMD_solvation_energy_kJ_per_mol": -1974.4, "CCSD_T1_diagnostic": 0.0109, "B3LYP-D4_zero_point_energy_kJ_per_mol": 389.9, "symmetry_number": 24, "searched": {"relaxations by the learned potential": 264, "constitutions ranked by DFT": 9, "forms that DFT began to relax": 6}, "other_forms": [{"form": "[In(H₂O)₇]³⁺", "spin": "singlet", "shape": "capped trigonal prismatic", "donors": {"H₂O": 7}, "free_energy_above_it_with_no_outer_waters_kJ_per_mol": {"ωB97M-V": 15.3, "PBE0-D3(BJ)": 21.7, "r²SCAN-D4": 11.4, "LC-ωPBE-D3(BJ)": 23.9}}, {"form": "[In(H₂O)₈]³⁺", "spin": "singlet", "shape": "square antiprismatic", "donors": {"H₂O": 8}, "free_energy_above_it_with_no_outer_waters_kJ_per_mol": {"ωB97M-V": 23.5, "PBE0-D3(BJ)": 35.5, "r²SCAN-D4": 18.6, "LC-ωPBE-D3(BJ)": 40.1}}], "forms_compared_with_outer_waters": {"about": "Each is from its own search, and as DFT left it. Their free energies are by ωB97M-V and the learned potential's vibrations, and are unsure by about 10 kJ/mol. ", "forms": [{"form": "[In(H₂O)₆]³⁺", "spin": "singlet", "shape": "octahedral", "donors": {"H₂O": 6}, "free_energy_kJ_per_mol": 0}, {"form": "[In(H₂O)₈]³⁺", "spin": "singlet", "shape": "dodecahedral", "donors": {"H₂O": 8}}]}, "its_clusters_with_outer_waters": [{"hydrogen_bonds_given_to_the_outer_waters": 12, "hydrogen_bonds_taken_from_them": 3, "ωB97M-V_charge_on_them_e": 0.91, "B3LYP-D4_bonds_to_the_centre_Å": {"H₂O": [2.196, 2.199, 2.2, 2.203, 2.204, 2.215]}, "ωB97M-V_chemical_potential_less_that_with_no_outer_waters_kJ_per_mol": -68.6}, {"hydrogen_bonds_given_to_the_outer_waters": 12, "hydrogen_bonds_taken_from_them": 2, "ωB97M-V_charge_on_them_e": 0.98, "B3LYP-D4_bonds_to_the_centre_Å": {"H₂O": [2.168, 2.185, 2.198, 2.198, 2.219, 2.233]}, "ωB97M-V_chemical_potential_less_that_with_no_outer_waters_kJ_per_mol": -74.7}]}, {"species": "CH₄N₂O", "spin": "singlet", "most_positive_proton": {"on": "N", "ωB97M-V_charge_e": 0.345, "B3LYP-D4_bond_length_Å": 1.014}, "ωB97M-V_most_negative_donor's_charge_e": -0.74, "ωB97M-V_levels_eV": {"highest filled": -10.119, "lowest empty": 1.067}, "ωB97M-V_dipole_D": 6.55, "ωB97M-V_SMD_solvation_energy_kJ_per_mol": -63.9, "CCSD_T1_diagnostic": 0.0142, "B3LYP-D4_zero_point_energy_kJ_per_mol": 162.2, "symmetry_number": 2, "searched": {"relaxations by the learned potential": 132, "constitutions ranked by DFT": 1, "forms that DFT began to relax": 2}, "its_clusters_with_outer_waters": [{"hydrogen_bonds_given_to_the_outer_waters": 4, "hydrogen_bonds_taken_from_them": 3, "ωB97M-V_charge_on_them_e": -0.08, "ωB97M-V_chemical_potential_less_that_with_no_outer_waters_kJ_per_mol": 9.9}, {"hydrogen_bonds_given_to_the_outer_waters": 2, "hydrogen_bonds_taken_from_them": 3, "ωB97M-V_charge_on_them_e": -0.14, "ωB97M-V_chemical_potential_less_that_with_no_outer_waters_kJ_per_mol": 6.2}, {"hydrogen_bonds_given_to_the_outer_waters": 1, "hydrogen_bonds_taken_from_them": 3, "ωB97M-V_charge_on_them_e": -0.14, "ωB97M-V_chemical_potential_less_that_with_no_outer_waters_kJ_per_mol": 19.6}]}, {"species": "[In(CH₄N₂O)(H₂O)₅]³⁺", "spin": "singlet", "coordination_number": 6, "shape": "octahedral", "opposite_each_other": ["H₂O and H₂O", "H₂O and H₂O", "H₂O and carbonyl O of CH₄N₂O"], "bonds_to_the_centre": [{"donor": "carbonyl O of CH₄N₂O", "B3LYP-D4_lengths_Å": [2.123], "ωB97M-V_bond_orders": [0.41]}, {"donor": "H₂O", "B3LYP-D4_lengths_Å": [2.196, 2.198, 2.201, 2.208, 2.224], "ωB97M-V_bond_orders": [0.32, 0.32, 0.32, 0.32, 0.3]}], "ωB97M-V_charges_e": {"In": 1.74, "CH₄N₂O": 0.26, "H₂O, on average": 0.2}, "most_positive_proton": {"on": "O", "ωB97M-V_charge_e": 0.451, "B3LYP-D4_bond_length_Å": 0.974}, "ωB97M-V_levels_eV": {"highest filled": -10.643, "lowest empty": -0.174}, "ωB97M-V_dipole_D": 9.44, "ωB97M-V_SMD_solvation_energy_kJ_per_mol": -1834.5, "CCSD_T1_diagnostic": 0.0122, "B3LYP-D4_zero_point_energy_kJ_per_mol": 495.9, "symmetry_number": 4, "searched": {"relaxations by the learned potential": 176, "constitutions ranked by DFT": 25, "forms that DFT began to relax": 9}, "other_forms": [{"form": "[In(CH₄N₂O)(H₂O)₆]³⁺", "spin": "singlet", "shape": "pentagonal bipyramidal", "donors": {"carbonyl O of CH₄N₂O": 1, "H₂O": 6}, "free_energy_above_it_with_no_outer_waters_kJ_per_mol": {"ωB97M-V": 15.9, "PBE0-D3(BJ)": 22.0, "r²SCAN-D4": 13.2, "LC-ωPBE-D3(BJ)": 24.3}}], "B3LYP-D4_harmonic_wavenumbers_cm⁻¹": "38 42 68 72 81 100 106 113 117 122 129 132 137 147 155 163 176 259 290 312 346 363 373 375 392 453 481 487 495 500 501 540 620 640 668 680 690 694 700 771 1045 1067 1135 1504 1550 1576 1576 1584 1584 1586 1620 1626 3520 3562 3658 3690 3710 3713 3715 3716 3719 3784 3787 3787 3788 3790", "B3LYP-D4_atoms_Å": "In 0.000 0.000 0.000; N 0.152 4.316 -0.028; C -0.359 3.125 0.307; N -1.599 3.054 0.805; O 0.370 2.086 0.138; H -0.359 5.180 0.126; H 1.087 4.358 -0.422; H -2.158 3.891 0.944; H -1.959 2.157 1.124; O 1.714 -0.176 -1.361; O -1.752 0.064 1.368; O -0.289 -2.177 -0.144; O -1.321 0.350 -1.734; O 1.376 -0.351 1.677; H 2.374 -0.850 -1.120; H 1.459 0.394 2.300; H -1.574 -0.216 2.283; H -1.990 -0.337 -1.902; H -0.024 -2.579 -0.991; H 1.483 -0.343 -2.293; H -2.535 -0.437 1.075; H -1.801 1.198 -1.712; H -1.194 -2.489 0.035; H 1.185 -1.139 2.217", "forms_compared_with_outer_waters": {"about": "Each is from its own search, and as DFT left it. Their free energies are by ωB97M-V and the learned potential's vibrations, and are unsure by about 10 kJ/mol. ", "forms": [{"form": "[In(CH₄N₂O)(H₂O)₅]³⁺", "spin": "singlet", "shape": "octahedral", "donors": {"carbonyl O of CH₄N₂O": 1, "H₂O": 5}, "free_energy_kJ_per_mol": 0}, {"form": "[In(CH₄N₂O)(H₂O)₆]³⁺", "spin": "singlet", "shape": "pentagonal bipyramidal", "donors": {"carbonyl O of CH₄N₂O": 1, "H₂O": 6}, "free_energy_kJ_per_mol": 15}]}, "its_clusters_with_outer_waters": [{"hydrogen_bonds_given_to_the_outer_waters": 12, "hydrogen_bonds_taken_from_them": 3, "ωB97M-V_charge_on_them_e": 0.85, "B3LYP-D4_bonds_to_the_centre_Å": {"carbonyl O of CH₄N₂O": [2.145], "H₂O": [2.186, 2.201, 2.202, 2.205, 2.229]}, "ωB97M-V_chemical_potential_less_that_with_no_outer_waters_kJ_per_mol": -59.7}], "the_first_cluster's_B3LYP-D4_atoms_Å": "In 0.000 0.000 0.000; N 0.001 3.707 1.122; C -0.618 3.052 0.134; N -1.853 3.395 -0.246; O -0.010 2.094 -0.467; H -0.429 4.506 1.578; H 0.961 3.439 1.356; H -2.336 4.182 0.176; H -2.282 2.882 -1.023; O 1.529 -0.132 -1.557; O -1.697 0.236 1.381; O 0.247 -2.154 0.404; O -1.554 -0.462 -1.531; O 1.354 0.339 1.703; H 2.416 -0.478 -1.251; H 1.880 1.199 1.693; H -1.436 0.090 2.332; H -2.295 -0.940 -1.075; H 0.515 -2.691 -0.398; H 1.220 -0.689 -2.314; H -2.429 -0.387 1.142; H -1.967 0.371 -1.920; H -0.545 -2.634 0.775; H 1.996 -0.411 1.810; O 0.816 -3.671 -1.703; H 0.648 -3.053 -2.456; H 1.730 -3.981 -1.802; O 0.173 -1.633 -3.358; H 0.055 -1.522 -4.313; H -0.637 -1.284 -2.924; O 2.694 2.585 1.612; H 3.196 2.791 2.415; H 3.371 2.385 0.910; O -1.303 -5.299 -0.969; H -1.010 -6.203 -0.775; H -0.502 -4.828 -1.296; O 4.454 1.830 -0.285; H 4.277 2.222 -1.154; H 4.292 0.865 -0.402; O 2.742 -1.961 1.672; H 1.899 -2.365 1.379; H 3.065 -2.487 2.420; O -0.549 0.087 3.773; H 0.282 0.169 3.258; H -0.496 -0.779 4.206; O 3.867 -0.882 -0.560; H 4.461 -1.465 -1.056; H 3.618 -1.369 0.263; O -3.328 -1.563 0.200; H -2.960 -2.418 0.537; H -4.290 -1.660 0.158; O -2.683 1.713 -2.501; H -2.253 2.045 -3.304; H -3.626 1.539 -2.753; O -1.870 -3.644 1.076; H -1.715 -4.363 0.404; H -1.961 -4.078 1.938; O -5.281 1.229 -3.167; H -5.398 0.381 -3.625; H -5.867 1.171 -2.395"}], "run_times": ["a search by a learned potential (OrbMol-v2, with a cheap continuum), with single points by B3LYP-D4 in C-PCM water in PySCF, 3 runs (3 to 25 atoms): 18 to 179 s each on 8 vCPUs (AMD EPYC).", "relaxation of the likeliest forms by B3LYP-D4 in C-PCM water, in PySCF, 3 runs (19 to 27 atoms): 99 to 1,070 s each on 8 vCPUs (AMD EPYC, Intel Xeon).", "a search by a learned potential (OrbMol-v2, with a cheap continuum), with single points and forces by B3LYP-D4 in C-PCM water in PySCF, 2 runs (25 to 30 atoms): 411 to 862 s each on 8 vCPUs (AMD EPYC).", "relaxation of the likeliest forms by B3LYP-D4 in C-PCM water, in PySCF, 2 runs (3 to 8 atoms): 17 to 35 s each on 4 vCPUs (AMD EPYC).", "vibrations by B3LYP-D4 in C-PCM water, in PySCF, 2 runs (3 to 8 atoms): 5 to 46 s each on 4 vCPUs (AMD EPYC, Intel Xeon).", "def2-TZVPD single points in PySCF, in four functionals in SMD water, and in ωB97M-V also in C-PCM and a vacuum, 10 runs (3 to 27 atoms): 11 to 1,190 s each on 4 vCPUs (AMD EPYC, Intel Xeon).", "vibrations by B3LYP-D4 in C-PCM water, in PySCF, 5 runs (19 to 27 atoms): 238 to 1,022 s each on 16 vCPUs (AMD EPYC, Intel Xeon).", "a search of outer waters by a learned potential (OrbMol-v2, with a cheap continuum), 9 runs (44 to 63 atoms): 619 to 2,300 s each on 32 vCPUs (AMD EPYC, Intel Xeon).", "relaxation with outer waters by B3LYP-D4 in C-PCM water, in PySCF, 9 runs (44 to 63 atoms): 217 to 1,228 s each on 16 vCPUs (AMD EPYC, Intel Xeon).", "def2-TZVPD single points in PySCF, in three functionals in SMD water, 2 runs (55 atoms): 1,072 to 1,727 s each on 16 vCPUs (AMD EPYC).", "def2-TZVPD single points in PySCF, in three functionals in SMD water, 4 runs (60 to 63 atoms): 846 to 1,033 s each on 32 vCPUs (AMD EPYC, Intel Xeon).", "vibrations with outer waters by B3LYP-D4 in C-PCM water, in PySCF, 10 runs (44 to 60 atoms): 1,134 to 2,942 s each on 32 vCPUs (AMD EPYC, Intel Xeon).", "def2-TZVPD single points in PySCF, in three functionals in SMD water, 3 runs (44 atoms): 898 to 1,211 s each on 8 vCPUs (AMD EPYC, Intel Xeon)."]}